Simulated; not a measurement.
{"formula": "Li2PbGeCl6", "space_group": "R3", "property": "band gap", "method": {"name": "HSE06, without phonons or spin–orbit coupling, but for the values that name the coupling", "program": "dft", "known_error": "In our tests on 56 compounds of Tl, Pb or Bi, HSE06 without spin–orbit coupling missed the measured gap by 0.5 eV on average, and was usually too wide."}, "notes": ["HSE06's band edges were sought on its k-mesh, at points where the ground state's bands lie at or near their edges, and where its own levels pointed to a narrower gap. So a place that symmetry doesn't fix is usually taken from those bands, and is only rough.", "The change that spin–orbit coupling makes to the gap is from HSE06 made self-consistent with it.", "If this is a halide perovskite, its gap with the coupling is far too narrow: in our tests by 0.5 eV with germanium, and in static cubic cells by 1.1 to 2.1 with tin and 1.5 with lead.", "Coordinates of k are in the reciprocal axes of the conventional cell."], "values": {"band_gap_eV": 4.68, "gap_type": "indirect", "valence_top_at": "Γ", "conduction_bottom_at": "zone-boundary point k = (0, 0.5, 1)", "least_direct_gap_eV": 4.8, "least_direct_gap_at": "near k = (0.34, −0.28, 0.47)", "band_gap_with_spin_orbit_eV": 4.09, "least_direct_gap_with_spin_orbit_eV": 4.21}, "structure": {"cell": {"a": 6.799, "c": 17.704}, "sites": [["Li", "3a", 0, 0, 0], ["Li", "3a", 0, 0, 0.4803], ["Pb", "3a", 0, 0, 0.1933], ["Ge", "3a", 0, 0, 0.6744], ["Cl", "9b", 0.0102, 0.3996, 0.7535], ["Cl", "9b", 0.016, 0.5896, 0.256]], "relaxed_in": "r²SCAN+rVV10", "starting_structure": "a calculated one from the Alexandria database"}, "ground_state": {"method": "r²SCAN+rVV10", "program": "dft", "energy_above_hull_meV_per_atom": 42, "band_gap_eV": 4.06, "band_gap_with_spin_orbit_eV": 3.48, "magnetic_order": "none"}, "run_times": {"this_property": ["HSE06 single point with band energies, 2 runs (10 atoms): 24 s (16 k-points, bands at 3 k-points) and 26 s (3×3×3 k-mesh, bands at 4 k-points) on 16 vCPUs (Intel Xeon).", "HSE06+SOC single point with band energies (10 atoms, 16 k-points, bands at 3 k-points): 2.6 min on 16 vCPUs (Intel Xeon).", "Together these used 55 vCPU-minutes."]}}